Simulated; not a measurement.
{"formula": "LaRh3Si2", "space_group": "Imma", "property": "surface energy and work function", "of": {"face": "(0 1 0)", "termination": "half a plane of LaRh, with Si at 1.69 Å beneath it as cut"}, "method": {"name": "r²SCAN on a slab", "program": "our DFT code", "known_error": "In our r²SCAN tests, work functions were 0.2 eV too low on average and up to 0.7 (37 faces of 16 crystals), and five elements' mean surface energies within 21% of measurement; compounds' are untested."}, "notes": ["The surface stress is rough: in our test on one face of a metal, it went from 0.8 to 1.9 N/m with the mesh and the thickness.", "The cut leaves half of one plane on each side, and a face that ends in a whole plane can have very different values.", "The cut breaks 29.9 La–Rh (3.13 to 3.58 Å), 14.9 La–Si (3.22 to 3.34 Å), 10.0 Rh–Rh (2.84 Å), 10.0 Rh–Si (2.48 Å) and 5.0 La–La (3.60 Å) bonds per nm², for the two new faces together.", "The slab is bare and stoichiometric. A learned potential (PET-OMat) chose its cut and starting positions, from which r²SCAN relaxed it. A reconstruction may have been missed, and no other thickness was tried."], "structure": {"cell": {"a": 7.143, "b": 9.804, "c": 5.628}, "sites": [["La", "4e", 0, 0.25, 0.7096], ["Rh", "4c", 0.25, 0.25, 0.25], ["Rh", "8f", 0.2837, 0, 0], ["Si", "8h", 0, 0.0776, 0.1975]], "relaxed_in": "r²SCAN", "starting_structure": "a calculated one from the Materials Project", "slab": {"atoms": 36, "thickness_A": 14.7, "surface_cell": {"a": 5.63, "b": 7.14, "gamma": 90.0}}}, "values": {"surface_energy_J_per_m2": 1.96, "work_function_eV": 2.8, "tensile_surface_stress_averaged_over_directions_N_per_m": 1.5, "outer_atoms_move_out_from_slab_middle_A": {"La": -0.22, "Rh": -0.19}}, "ground_state": {"method": "r²SCAN", "program": "our DFT code", "energy_above_hull_meV_per_atom": 0, "magnetic_order": "none"}, "notes_on_the_results": {"notes": ["Another cut of this face gives 1.9 J/m², as the mean of its two sides.", "The remaining notes are on the crystal's structure and ground state.", "An estimate puts this formula's other structure higher. It rests on a stored DFT result in ABINIT's r²SCAN, shifted by a fit to the scale of our DFT code's r²SCAN. Only the shift depends on a structure that a learned potential relaxed."]}, "run_times": {"this_property": ["The learned potential PET-OMat, first guess at the structure, which DFT may not use (12 atoms): 7 s on 4 vCPUs (Intel Xeon).", "The learned potential PET-OMat, screening and relaxations of candidate slabs, 3 runs (at most 112 atoms): from 46 s (1 face) to 3.4 min (12 faces) on 16 vCPUs, summing to 5.1 min.", "Our DFT code, r²SCAN relaxation in a fixed cell, 6 runs (cell with vacuum): from 55 s (36 atoms, 42 k-points, 6 steps) to 2.5 min (72 atoms, 16 k-points, 6 steps) on 16 vCPUs (AMD EPYC), summing to 8.3 min.", "Our DFT code, r²SCAN single point, 11 runs: from 24 s (12 atoms, 1,215 k-points) to 1.9 min (72 atoms, 36 k-points, cell with vacuum) on 16 vCPUs (AMD EPYC), summing to 12 min.", "Together these used 6.8 vCPU-hours.", "These runs were for 6 cuts of its faces together."]}}